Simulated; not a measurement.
{"formula": "CsTlB2Cl8", "space_group": "R-3", "property": "orbital make-up of the electronic states", "method": {"name": "r²SCAN+rVV10, with Löwdin's projections of the states", "program": "our DFT code", "known_error": "In our tests on 61 crystals, our DFT code and VASP agreed within 0.05 eV on a centre and 1 point on a share nine times in ten, but another choice of orbitals often changes a share by 10 to 60% of itself, and typically moves a centre by 0.1 eV, or by 0.3 for an early metal's d and 0.7 for a metal's p."}, "notes": ["Our DFT code projects the states on free atoms' orbitals, made orthogonal by Löwdin's method, and our own script averages over energy, so counts and shares are approximate.", "A shell's centre is the mean energy of the middle 80% of its filled states, over all its element's atoms, and its marks are the means around their 10% and 90% points. Its count includes its share of the bonds, so a formally empty shell has one too.", "Energies are from the valence-band top, and states are counted down to −17 eV. A shell may have gaps between its marks, so its centre is a mean and needn't be a level. Weight in a distant band can pull a mark far out, and the centre too.", "The shares of the highest filled and the lowest empty state are means over any states that are degenerate with them. Those within 0.3 eV can differ, since a flatter band nearby can outweigh that state.", "The rest of the states lies in shells that aren't named, such as most elements' outer s, or in no orbital, as between the atoms. Most metals' empty p shells aren't projected on, so their neighbours' counts and shares take in part of that weight.", "The empty d shell of Cs isn't projected on, so the other atoms' shares take in part of that weight.", "These states are calculated without spin–orbit coupling, which would split Cs 5p and Tl 6p.", "The remaining notes are on the crystal's structure and ground state.", "Without spin–orbit coupling, the gap in r²SCAN+rVV10 of a halide of Tl or Pb is typically about 10% too narrow.", "With spin–orbit coupling a gap in r²SCAN+rVV10 is usually too narrow, so it needn't be nearer the real one than the gap without."], "structure": {"cell": {"a": 6.359, "c": 28.023}, "sites": [["Cs", "3a", 0, 0, 0], ["Tl", "3b", 0, 0, 0.5], ["B", "6c", 0, 0, 0.2538], ["Cl", "6c", 0, 0, 0.32], ["Cl", "18f", 0.0276, 0.4376, 0.4354]], "relaxed_in": "r²SCAN+rVV10", "starting_structure": "a calculated one from the Alexandria database"}, "values": {"filled_shells": {"Cs 5p": {"electrons_per_atom": 6.0, "centre_eV": -5.88, "lower_mark_eV": -6.1, "upper_mark_eV": -5.3}, "Tl 6s": {"electrons_per_atom": 2.0, "centre_eV": -2.68, "lower_mark_eV": -4.3, "upper_mark_eV": -0.2}, "Tl 6p": {"electrons_per_atom": 0.7, "centre_eV": null, "lower_mark_eV": null, "upper_mark_eV": -1.0}, "B 2p": {"electrons_per_atom": 2.1, "centre_eV": null, "lower_mark_eV": null, "upper_mark_eV": -3.7}, "Cl 3p": {"electrons_per_atom": 5.3, "centre_eV": -1.86, "lower_mark_eV": -4.8, "upper_mark_eV": -0.4}}, "shares_within_0.3_eV_of_the_valence_band_top_percent": {"Cl 3p": 83, "Tl 6s": 16, "the rest": 1}, "shares_within_0.3_eV_of_the_conduction_band_bottom_percent": {"Tl 6p": 76, "Cl 3p": 6, "B 2p": 5, "the rest": 13}, "shares_of_the_highest_filled_state_percent": {"Cl 3p": 79, "Tl 6s": 19, "the rest": 2}, "shares_of_the_lowest_empty_state_percent": {"Tl 6p": 78, "Cl 3p": 4, "the rest": 17}}, "ground_state": {"method": "r²SCAN+rVV10", "program": "our DFT code", "energy_above_hull_meV_per_atom": 8, "magnetic_order": "none"}, "notes_on_the_results": {"notes": ["Part of Tl 6p lies far down, among the s bands, which pull its lower mark down to −15.0 eV, and can pull its centre too, which comes out at −4.21 eV, so neither is given as a value.", "Part of B 2p lies far down, among the s bands, which pull its lower mark down to −14.3 eV, and can pull its centre too, which comes out at −7.59 eV, so neither is given as a value.", "The highest energy at which Cs 5p holds most of the states is −5.72 eV, and the next band begins 1.30 eV above that."]}, "run_times": {"this_property": ["Our DFT code, r²SCAN+rVV10 single point with density of states (12 atoms, 5×5×5 k-mesh, 10×10×10 k-mesh for the density of states): 25 s on 16 vCPUs (Intel Xeon)."]}}